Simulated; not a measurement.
{"formula": "Ce2O3", "space_group": "P-3m1", "property": "relaxed structure and ground state", "method": {"name": "r²SCAN+D3", "program": "dft", "in_general": "The crystal is relaxed with density functional theory in a plane-wave PAW code, using r²SCAN+D3, with spin. That is r²SCAN, a meta-GGA functional, with the D3(BJ) correction for dispersion forces. DFT starts from a learned potential's guess (PET-MAD or PET-OMat) where that lies near the starting structure, and from the starting structure too where the guess goes far. A few collinear magnetic orders are tried wherever a moment survives, and the relaxation keeps the starting symmetry unless such an order lowers it. All this is at 0 K, for perfectly ordered crystals, without zero-point energy, spin–orbit coupling or a Hubbard U. D3 adds an attraction between pairs of atoms, whose strength goes by their elements and their numbers of neighbours. It is used with Becke–Johnson damping and without its three-body term. D4 has one, but its pair terms differ too, since they depend on charges and have other fitted numbers. In the binding between layers, chains or molecules, that difference outweighed the triples in about half of 38 crystals that we compared. For some elements the pairs' strength can change abruptly with the number of neighbours, which put steps of up to 75 meV per atom in the energies of their measured crystals as we scaled the cells. Such steps turned up with Cr, Mn, Fe, Co, Ni, Ge, Mo, Tc, Ru, Pd, In, Sn, W, Re, Tl and Pb, though seldom with some of them.", "caveats": ["A structure of 1926 has it in P321. This is the accepted one, in P-3m1."]}, "notes": ["r²SCAN leaves the 4f electron of trivalent Ce at the Fermi level, which can make an insulator a metal. A partly filled 4f shell has several states in r²SCAN, and a calculation can end in one that is up to 0.1 eV per atom above the lowest."], "caution": "Some of these results are doubtful; see the notes after them.", "values": {"volume_Å3_per_atom": 15.58, "density_g_per_cm3": 7.0, "formation_energy_eV_per_atom": -3.643, "band_gap_eV": 0.41, "least_direct_gap_eV": 0.49, "magnetic_order": "antiferromagnetic", "net_spin_moment_μB_per_formula_unit": 0.0, "largest_atomic_spin_moment_μB": 0.9}, "structure": {"cell": {"a": 3.862, "c": 6.031}, "sites": [["Ce", "2d", "1/3", "2/3", 0.245], ["O", "1a", 0, 0, 0], ["O", "2d", "1/3", "2/3", 0.6456]], "relaxed_in": "r²SCAN+D3", "starting_structure": "a calculated one from the Materials Project", "before_relaxation": {"space_group": "P-3m1", "cell": {"a": 3.871, "c": 5.896}, "sites": [["Ce", "2d", "1/3", "2/3", 0.2387], ["O", "1a", 0, 0, 0], ["O", "2d", "1/3", "2/3", 0.6489]]}}, "notes_on_the_results": {"notes": ["Relaxed Ce₂O₃: space group P-3m1, 5 atoms in the primitive cell, 15.58 Å³ per atom, 7.00 g/cm³", "Neighbours: Ce has 7 O (3 at 2.33, 1 at 2.42 and 3 at 2.67 Å). O1 has 6 Ce at 2.67 Å. O2 has 4 Ce (3 at 2.33 and 1 at 2.42 Å). The shortest Ce–Ce distance is 3.70 Å.", "Formation energy: −3.643 eV per atom, from fcc Ce (space group Fm-3m) and O₂ molecules.", "Magnetism: undecided, since the lowest states are too close to rank with confidence. One has a net moment of 2.0 μB per formula unit, and the results here are for another, which is antiferromagnetic, with no net moment. Spins are opposed in 2/3 of the Ce–Ce pairs at 3.70 Å and in 2/3 at 3.80 Å. The spins form alternating (110) layers, 1.9 Å apart. The pairs that O bridges at over 140° are Ce–O–Ce at 5.35 Å (180°), all parallel. The moments within atomic spheres, whose radii are about 0.4 of each atom's shortest bond and so grow with it, are Ce ±0.90 μB.", "This is the lowest state found from 15 collinear starts. On the structure to which parallel spins first relaxed, rougher runs with fewer k-points give the states these energies in meV per Ce, by the share of Ce–Ce pairs that are opposed: 1/3 at 3.57 Å, 1/3 at 3.80 Å and 2/3 at 5.26 Å, −104; 2/3 at 3.57 Å, 2/3 at 3.80 Å and 1/3 at 5.26 Å, −103; this order (2/3 at 3.57 Å, 2/3 at 3.80 Å and none at 5.26 Å), −103; 1/3 at 3.57 Å, 1/3 at 3.80 Å and all at 5.26 Å, −74; parallel, 0. With each relaxed and with the full k-points, this state lies 0.3 meV per Ce below parallel spins. The order that is lowest in the list ends 1.1 meV per Ce above this one. The list leaves out further states, from −72 up. In the list, the state at 0 is a metal.", "Parallel spins gain 124 meV per Ce on leaving the crystal's symmetry, under which the electrons share a degenerate level's orbitals equally. That comes from filling some of those orbitals rather than others, together with the distortion, and mostly from the filling if the atoms hardly move. The comparison of the orders allows for it.", "Spin–orbit coupling, which is left out here, splits an f shell's levels by itself, so the real crystal may have no such gain and no such distortion.", "The list is from before parallel spins gained 124 meV per Ce, so its differences hold much of that gain, and aren't couplings of the spins.", "Band gap (r²SCAN+D3): 0.41 eV, indirect. The least direct gap is 0.49 eV. That is in the zone of the magnetic cell, which is twice as large as the crystal's primitive cell and folds its bands."]}, "run_times": {"this_calculation": ["r²SCAN+D3 single point, 16 runs: from 3 s (5 atoms, 288 k-points, light settings) to 4.0 min (10 atoms, 144 k-points, spin-polarised, light settings) on 4 vCPUs, summing to 12 min.", "r²SCAN+D3 single point, 4 runs (spin-polarised): from 81 s (20 atoms, 72 k-points, light settings) to 18 min (20 atoms, 252 k-points) on 16 vCPUs, summing to 28 min.", "r²SCAN+D3 relaxation, 5 runs (spin-polarised): from 73 s (5 atoms, 600 k-points, 7 steps) to 12 min (20 atoms, 72 k-points, 8 steps) on 16 vCPUs, summing to 31 min.", "r²SCAN+D3 relaxation, with its SCF unconverged, 4 runs (spin-polarised): from 51 s (10 atoms, 128 k-points) to 3.4 min (5 atoms, 480 k-points, 2 steps) on 16 vCPUs, summing to 8.1 min.", "r²SCAN+D3 single point with band energies, 3 runs (10 atoms, 504 k-points, spin-polarised): from 3.0 min to 4.3 min (both of those: bands at 22 k-points) on 16 vCPUs, summing to 10 min.", "s-dftd3, D3 dispersion energies at several volumes (5 atoms): 1 s on 4 vCPUs (Intel Xeon).", "Together these used 21 vCPU-hours."]}}